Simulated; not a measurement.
{"formula": "Ba7In4Ge9", "space_group": "Fmm2", "property": "electric field gradients and quadrupole couplings", "method": {"name": "r²SCAN", "program": "dft", "known_error": "In our tests on 74 crystals, 83 quadrupole couplings of various elements lay typically 10% from the measured ones, and within 25% four times in five, though small ones can be far off."}, "notes": ["The gradients are for atoms at rest. Vzz is the tensor's principal value of largest size. A coupling is the size of eQVzz/h, for the isotope's tabulated quadrupole moment Q (Stone, IAEA, INDC(NDS)-0833, 2021). A site's number counts its element's sites in the structure's order.", "Spin–orbit coupling is left out, which can move the gradients at and beside In. In our tests it moved some heavy elements' by next to nothing, and Bi's in Bi₂Se₃ by over half."], "caution": "Some of these results are doubtful; see the notes after them.", "values": {"sites": {"Ba1": {"Vzz_1e21_V_per_m2": 7.25, "asymmetry": 0.76, "isotope": "137Ba", "quadrupole_coupling_size_MHz": 41.4, "highest_NQR_line_MHz": 22.6}, "Ba2": {"Vzz_1e21_V_per_m2": -1.93, "asymmetry": 0.77, "isotope": "137Ba", "quadrupole_coupling_size_MHz": 11.0, "highest_NQR_line_MHz": 6.03}, "Ba3": {"Vzz_1e21_V_per_m2": -3.39, "asymmetry": 0.54, "isotope": "137Ba", "quadrupole_coupling_size_MHz": 19.4, "highest_NQR_line_MHz": 10.1}, "In1": {"Vzz_1e21_V_per_m2": 3.22, "asymmetry": 0.81, "Vzz_axis": "towards a neighbouring Ge", "isotope": "115In", "quadrupole_coupling_size_MHz": 60.1, "highest_NQR_line_MHz": 9.47}, "In2": {"Vzz_1e21_V_per_m2": -7.89, "asymmetry": 0.48, "Vzz_axis": "at 40° to its shortest bond (to Ge)", "isotope": "115In", "quadrupole_coupling_size_MHz": 147, "highest_NQR_line_MHz": 24.1}, "Ge1": {"Vzz_1e21_V_per_m2": -5.29, "asymmetry": 0.97, "isotope": "73Ge", "quadrupole_coupling_size_MHz": 25.0, "highest_NQR_line_MHz": 3.84}, "Ge2": {"Vzz_1e21_V_per_m2": 10.7, "asymmetry": 0.88, "isotope": "73Ge", "quadrupole_coupling_size_MHz": 50.7, "highest_NQR_line_MHz": 7.9}, "Ge3": {"Vzz_1e21_V_per_m2": 7.87, "asymmetry": 0.55, "isotope": "73Ge", "quadrupole_coupling_size_MHz": 37.3, "highest_NQR_line_MHz": 6.06}, "Ge4": {"Vzz_1e21_V_per_m2": -7.5, "asymmetry": 0.77, "isotope": "73Ge", "quadrupole_coupling_size_MHz": 35.6, "highest_NQR_line_MHz": 5.64}, "Ge5": {"Vzz_1e21_V_per_m2": 5.86, "asymmetry": 0.39, "isotope": "73Ge", "quadrupole_coupling_size_MHz": 27.8, "highest_NQR_line_MHz": 4.57}}}, "structure": {"cell": {"a": 10.531, "b": 26.718, "c": 8.893}, "sites": [["Ba", "4a", 0, 0, 0], ["Ba", "8b", 0.25, 0.25, 0.0622], ["Ba", "16e", 0.2192, 0.1012, 0.3224], ["In", "8c", 0, 0.0636, 0.6416], ["In", "8c", 0, 0.1997, 0.8189], ["Ge", "4a", 0, 0, 0.3822], ["Ge", "8c", 0, 0.1423, 0.0613], ["Ge", "8c", 0, 0.1585, 0.5529], ["Ge", "8c", 0, 0.2008, 0.2981], ["Ge", "8d", 0.1945, 0, 0.5756]], "relaxed_in": "r²SCAN", "starting_structure": "a guess, made by putting other elements into another crystal's structure, and relaxing or resizing it with learned potentials"}, "ground_state": {"method": "r²SCAN", "program": "dft", "energy_above_hull_meV_per_atom": 57, "magnetic_order": "none"}, "notes_on_the_results": {"notes": ["By Löwdin's projections, In1's p orbital along the axis of Vzz holds 0.63 electrons, and the two across it 0.67 each on average; In2's p orbital along the axis of Vzz holds 0.70 electrons, and the two across it 0.69 each on average. These counts move charge from anions to cations, so they compare only between sites with like neighbours, and to about 0.03 electron. In our tests an imbalance of under 0.2 electron followed the gradient poorly.", "At Ba1, Ba2, Ba3, Ge1, Ge2, Ge3, Ge4 and Ge5, a coarser mesh of k-points may change the gradient by up to a quarter, or by 0.04 × 10²¹ V/m² where it is small.", "Where the asymmetry is near 1, Vzz's sign and axis say little."]}, "run_times": {"this_property": ["r²SCAN single point with electric field gradients, 2 runs (20 atoms): 32 s (147 k-points) and 78 s (288 k-points) on 16 vCPUs (Intel Xeon).", "r²SCAN single point (20 atoms, 147 k-points): 71 s on 16 vCPUs (Intel Xeon).", "Together these used 48 vCPU-minutes."]}}